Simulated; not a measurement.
{"formula": "Ni2IrGe", "space_group": "P4/mmm", "property": "Mössbauer parameters", "of": {"nucleus": "193Ir"}, "method": {"name": "r²SCAN", "program": "dft", "known_error": "These runs use the DFT code's usual PAW data, as the ground state did."}, "notes": ["The hyperfine field rests on the calculated magnetic order, leaves out its orbital and dipolar parts, which can be as large, and isn't given as a value. It has hardly been tested at this nucleus, and may be several times off.", "Spin–orbit coupling is left out, which can move the gradients at and beside Ir. In our tests it moved some heavy elements' by next to nothing, and Bi's in Bi₂Se₃ by over half.", "The gradients are those of the magnetic state, whose order, uneven filling of the orbitals or slight distortion can give a site a gradient or an asymmetry that the structure's symmetry forbids."], "caution": "The crystal's structure or ground state is in some doubt; see the notes after the results.", "values": {"sites": {"Ir": {"isomer_shift_mm_per_s": -0.07, "quadrupole_splitting_mm_per_s": -3.68, "Vzz_1e21_V_per_m2": -23.9, "asymmetry": 0, "Vzz_axis": "along c", "contact_hyperfine_field_T": null}}}, "structure": {"cell": {"a": 3.624, "c": 3.74}, "sites": [["Ni", "2e", 0, 0.5, 0.5], ["Ir", "1a", 0, 0, 0], ["Ge", "1c", 0.5, 0.5, 0]], "relaxed_in": "r²SCAN", "starting_structure": "a calculated one from the Alexandria database"}, "ground_state": {"method": "r²SCAN", "program": "dft", "energy_above_hull_meV_per_atom": 42, "magnetic_order": "ferromagnetic"}, "notes_on_the_results": {"notes": ["The parameters are for atoms at rest. Velocities are for the γ ray of 73 keV. The splitting has the sign of eQVzz, for the ground level's tabulated quadrupole moment Q of +751 mb (Stone, IAEA, INDC(NDS)-0833, 2021).", "At Ir the calculation gives a contact hyperfine field of −47.4 T, counted as positive along the crystal's net spin moment.", "By Löwdin's projections in the DFT code, Ir's d orbitals hold 8.12 electrons, and dxy + dx²−y² − (dxz + dyz)/2 − dz² is −0.08, with z along the axis of Vzz. These counts move charge from anions to cations, so they compare only between sites with like neighbours, and to about 0.03 electron. A positive imbalance makes Vzz more positive, but uneven p orbitals, which aren't counted, often outweigh it.", "The isomer shift is against Ir metal, from the density at the nucleus by a straight line that is fitted to the measured shifts of 7 sites. So few sites make the known error itself unsure, and five of them are complex ions, which we calculated in salts of our own choice.", "The remaining notes are on the crystal's structure and ground state.", "DFT often gives a metal weak moments that the real one lacks, so this one's may not be real."]}, "run_times": {"this_property": ["r²SCAN single point with electric field gradients (4 atoms, 20,328 k-points, spin-polarised): 52 s on 16 vCPUs (Intel Xeon).", "r²SCAN single point with electric field gradients on a coarser k-mesh as a check (4 atoms, 7,680 k-points, spin-polarised): 67 s on 4 vCPUs (Intel Xeon).", "r²SCAN single point (4 atoms, 4,056 k-points, spin-polarised): 88 s on 4 vCPUs (Intel Xeon).", "Together these used 24 vCPU-minutes."]}}